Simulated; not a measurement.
{"formula": "Na3CrPu3S8", "space_group": "R-3m", "property": "relaxed structure and formation energy", "method": {"name": "r²SCAN", "program": "dft", "known_error": "On compounds of Pa to Cm in our tests, with or without rVV10, it missed over 50 measured formation enthalpies by 0.07 to 0.08 eV per atom and 147 volumes by 2.2% on average."}, "notes": ["A learned potential took the relaxation's first steps, and DFT finished it. No distortion of lower symmetry was looked for, except any that an order of spins or orbitals brings, so the crystal may be unstable against one.", "The values with spin–orbit coupling rest on a further run, with no atom moved and the spins started along c. All the others leave it out. With Pa to Cm we haven't tested the coupling's effect on the formation energy against measurement, and it can differ much between functionals and between programs.", "The hull is built from a list of measured and predicted phases of these elements, in the same method. Most of those were relaxed by a learned potential and then loosely by DFT, which in a few left the potential's cell as it was.", "In our tests the cohesive energies of 22 transition metals missed by 0.4 eV per atom on average, and a compound carries its elements' errors in proportion.", "In our tests the cohesive energies of Th to Cm missed by up to 1 eV per atom.", "The density takes Pu's mass number as 244.", "The states at the Fermi level are averaged over about 0.1 eV.", "A label such as S1 counts that element's sites, in the structure's order.", "Our list of phases has no other structure of this formula, so none was compared.", "A partly filled 5f shell has several states in r²SCAN, and a calculation can end in one that is up to 0.1 eV per atom above the lowest, with another gap and another ranking of the magnetic orders.", "The moments on plutonium are the spins alone, without the orbital moment, which opposes the spin and is usually as large or larger. The real moments on plutonium, and their order, may be quite different, or they may vanish. With five 5f electrons plutonium's real moment is about 1 μB at most, and with six it is zero, so a larger spin here doesn't mean a larger real moment.", "Plutonium has no stable isotope, so this crystal is radioactive.", "Without a U, r²SCAN can turn an insulating sulfide or selenide with moments into a metal, as r²SCAN did GaV₄S₈ in our tests, though most such metals had no gap in HSE06 either.", "r²SCAN can give a metal moments that are too large, or that the real one lacks, and can choose the wrong order."], "caution": "Some of these results are doubtful; see the notes after them.", "values": {"formation_energy_eV_per_atom": -1.718, "energy_above_hull_meV_per_atom": 25, "cohesive_energy_eV_per_atom": 4.39, "band_gap_eV": 0.0, "states_at_fermi_level_per_eV_per_atom": 0.52, "unenhanced_sommerfeld_coefficient_mJ_per_K2_per_mol_of_atoms": 1.22, "density_g_per_cm3": 5.16, "volume_Å3_per_atom": 23.81, "magnetic_order": "ferromagnetic", "kind_of_order_is_decided_in_this_method": false, "net_moment_μB_per_formula_unit": 17.0, "formation_energy_with_spin_orbit_eV_per_atom": -1.714, "band_gap_with_spin_orbit_eV": 0.0, "states_at_fermi_level_with_spin_orbit_per_eV_per_atom": 0.62, "dimensions_of_bonding": 3, "is_polar": false, "nearest_neighbours_Å": {"Cr–S": 2.49, "Pu–S": 2.76, "Na–S": 2.88}, "neighbours": {"Na": "6 S (2 at 2.88 and 4 at 2.92 Å) [NaS₆ octahedron, angles 76 to 104°]", "Cr": "6 S at 2.49 Å [CrS₆ octahedron]", "Pu": "6 S at 2.76 Å [PuS₆ octahedron, angles 78 to 102°]", "S1": "3 Pu at 2.76 Å and 3 Na at 2.88 Å", "S2": "1 Cr at 2.49 Å, 2 Pu at 2.76 Å and 2 Na at 2.92 Å"}, "shortest_distances_of_other_pairs_Å": {"Na–Na": 3.94, "Cr–Pu": 3.94, "Pu–Pu": 3.94}, "lowest_mixture_of_other_formulas": [{"formula": "Na2PuS3", "space_group": "C2/m", "share_of_atoms": 0.333, "formation_energy_eV_per_atom": -1.695, "structure_is_by_analogy": true}, {"formula": "NaPu5S8", "space_group": "I-4", "share_of_atoms": 0.311, "formation_energy_eV_per_atom": -2.113, "structure_is_by_analogy": true}, {"formula": "NaCrS2", "space_group": "R-3m", "share_of_atoms": 0.267, "formation_energy_eV_per_atom": -1.269, "structure_is_from": "the Materials Project"}, {"formula": "Pu3S5", "space_group": "Pnma", "share_of_atoms": 0.089, "formation_energy_eV_per_atom": -2.052, "structure_is_by_analogy": true}], "energy_above_that_mixture_meV_per_atom": 25}, "structure": {"cell": {"a": 7.888, "c": 19.882}, "sites": [["Na", "9d", 0.5, 0, 0.5], ["Cr", "3a", 0, 0, 0], ["Pu", "9e", 0.5, 0, 0], ["S", "6c", 0, 0, 0.255], ["S", "18h", 0.1518, 0.8482, 0.0695]], "relaxed_in": "r²SCAN", "before_relaxation": {"source": "a calculated one from the Alexandria database", "space_group": "R-3m", "cell": {"a": 7.818, "c": 20.082}, "sites": [["Na", "9d", 0.5, 0, 0.5], ["Cr", "3a", 0, 0, 0], ["Pu", "9e", 0.5, 0, 0], ["S", "6c", 0, 0, 0.2572], ["S", "18h", 0.1533, 0.8467, 0.069]]}}, "notes_on_the_results": {"notes": ["Through its 6 S, Na shares edges with 4 Na, 2 Cr and 4 Pu, and corners with 6 Pu. Through its 6 S, Cr shares edges with 6 Na and 6 Pu. Through its 6 S, Pu shares edges with 4 Na, 2 Cr and 4 Pu, and corners with 6 Na.", "The formation energy is relative to bcc Na, antiferromagnetic bcc Cr, distorted δ-Pu (not its usual form, antiferromagnetic in r²SCAN, unlike the real metal) and orthorhombic S₈.", "The magnetic order is undecided, since the lowest states are too close to rank with confidence.", "The Cr ions lie on a symmetry axis and, by a rough count from the net moment, may have their d level partly filled, and no run started from a Jahn–Teller distortion that alternates from ion to ion. So r²SCAN could have missed a gap that needs such a distortion, or an order of the orbitals or charges.", "Any gap is under 0.05 eV. Its Fermi level lies about 0.3 eV above a gap of about 0.3 eV, with 2 electrons between them for every 15 atoms, and less than 0.1 eV below a gap of about 0.4 eV, with 1 hole between them for every 15 atoms. r²SCAN puts the filled 5f levels of plutonium too high and the empty ones too low, which can close a gap, and then makes its magnetic order unreliable."]}, "run_times": {"relaxation_and_ground_state": ["The learned potential PET-OMat, first guess at the structure, which DFT may not use (15 atoms): 7 s on 4 vCPUs (AMD EPYC).", "r²SCAN single point (15 atoms, 3×3×3 k-mesh, spin-polarised): 64 s on 4 vCPUs (Intel Xeon).", "r²SCAN single point, 14 runs (spin-polarised): from 24 s (15 atoms, 5×5×5 k-mesh, light settings) to 12 min (60 atoms, 64 k-points, light settings) on 16 vCPUs (Intel Xeon), summing to 30 min.", "r²SCAN relaxation (15 atoms, 5×5×5 k-mesh, spin-polarised, 6 steps): 2.5 min on 16 vCPUs (Intel Xeon).", "r²SCAN single point with band energies, 2 runs (15 atoms, 400 k-points, spin-polarised): 1.7 min (bands at 11 k-points) and 2.4 min (bands at 90 k-points) on 16 vCPUs (Intel Xeon).", "r²SCAN single point with density of states (15 atoms, 4×4×4 k-mesh, 8×8×8 k-mesh for the density of states, spin-polarised): 50 s on 16 vCPUs (Intel Xeon).", "r²SCAN+SOC single point with density of states (15 atoms, 4×4×4 k-mesh, 8×8×8 k-mesh for the density of states): 6.8 min on 16 vCPUs (Intel Xeon).", "Together these used 12 vCPU-hours."]}}